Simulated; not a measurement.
{"material": "amorphous SiO₂/largely crystalline HfO₂ with an oxide layer of 50% Ge and 50% Zr", "family": "dipole layers between amorphous silica and largely crystalline hafnia", "design": {"dopant": "Ge", "codopant": "Zr", "share": 50}, "added_cations_1e14_per_cm2": {"Ge": 3.63, "Zr": 3.63}, "method": "Learned potentials made this structure. NEP89 quenched the two films, and PET-MAD relaxed them, and then, with every mass set to 25 u, melted the middle of the stack at 5000 K, held it at 3200 K for 4.5 ps, cooled it to 1400 K in 9 ps and then to 100 K, and relaxed it. r²SCAN at 500 eV (PAW, Γ point, dipole correction) then relaxed it for up to 12 steps, towards 0.12 eV/Å. Atoms tagged 0 stayed where the potentials put them, and those tagged 2 moved as one body. The undoped stacks' and crystalline oxides' values were calculated beforehand in the DFT code, with the same PAW files. A threshold shift is the vacuum step of a blank, which is the same stack with a layer of HfO₂, less this stack's.", "check_against_measurements": "This method missed its check: for six elements, differences between mean shifts were 0.32 V off, where 0.25 was allowed and predicting no change gives 0.44. That supports a large change's direction, and not its size. The other quantities are unchecked. No measured shift was compared for Ge. No measured shift was compared for Zr.", "limits": "There is no silicon channel, gate metal or fixed charge, and the layer was put at the interface by hand. The potentials have no explicit long-range electrostatics. PET-MAD's energies favour large dipoles more than r²SCAN's do, so it probably exaggerates differences between layers. The slab's free faces can set its gap. The melt's height is fixed by an assumed volume for each oxide, which the added thickness mostly repeats.", "note": "This is one small glass. Its step scatters from glass to glass by 0.6 to 1.2 V, depending on the layer, so only the mean of many is a prediction. A state's shares are as the DFT code divides it among the atoms, and another division would give other shares.", "zero_of_the_shifts": "The blank only adds HfO₂ to HfO₂, which should shift nothing, yet its vacuum step lies 0.26 ± 0.05 V from that of the stack with no layer, for an unknown cause. So the zero of these shifts is unsure by about that much, and those from the blank were mostly more negative than the measured ones. This layer's mean shift is negative from the blank and positive from the stack with no layer, so the calculation doesn't show which way it moves a threshold.", "threshold_shift_of_all_cells_V": {"mean": -0.046, "standard_error": 0.062, "cells": 127, "mean_from_the_stack_with_no_layer": 0.218}, "r2SCAN": {"vacuum_step_hafnia_less_silica_eV": -0.673, "slab_gap_eV": 3.531, "highest_filled_state_shares": {"O": 0.96, "Si": 0.0, "Hf": 0.04, "Ge": 0.0, "Zr": 0.0}, "lowest_empty_state_shares": {"O": 0.5, "Si": 0.02, "Hf": 0.32, "Ge": 0.07, "Zr": 0.09}, "threshold_shift_V": -1.152, "largest_force_left_eV_per_angstrom": 0.068, "dopants": {"Ge": {"effective_coordination_number": 4.19, "oxygen_bond_angstrom": 1.765, "share_of_its_oxygens_on_Si": 0.38, "share_of_its_oxygens_on_Hf": 0.62}, "Zr": {"effective_coordination_number": 4.58, "oxygen_bond_angstrom": 2.035, "share_of_its_oxygens_on_Si": 0.37, "share_of_its_oxygens_on_Hf": 0.58}}, "Si_O_Si_bridges": 39, "oxygens_on_one_Si": 19, "O_O_bonds": 0}, "structure_from_the_learned_potentials": {"cell_angstrom": [10.5, 10.5, 29.0], "elements": "O Si O O O O O O Si Si O O O Si O O O Si O O Si O O O Si Si O Si Si Si Si O O O O O O Si Si O Si O Si O O O O O Si Si O O O Si O O O Si O O Si O Si O O Si Si O O O O O Hf O O O Hf O O O O O O O O O Hf O Hf O O O O O O O Hf O O O O O Hf O Hf O O O Hf O Hf Hf Hf O O O Hf O Hf Hf O O O Hf Hf O Hf O Hf O O Hf O O O Hf O Hf Hf Hf O Hf O O O O Ge Ge Zr O Zr O Zr O O O O Ge O Ge O O O O Zr O O O", "tags": "110000110001111101010001101100011000100010010101110001001001010101101000212111222211222212122122111221111212222212121111211221222122111112122111111111111111111111111111", "positions_angstrom": [[8.569, 4.266, 12.273], [0.853, 1.121, 9.287], [7.84, 9.416, 5.619], [8.157, 5.403, 7.408], [1.144, 0.239, 5.866], [3.814, 4.537, 5.606], [6.776, 8.791, 10.274], [6.644, 0.854, 9.716], [5.002, 1.686, 6.141], [2.759, 5.348, 6.569], [5.724, 2.92, 5.395], [3.995, 9.993, 12.516], [4.419, 9.784, 9.709], [4.518, 4.222, 10.802], [7.59, 6.518, 11.367], [5.043, 7.358, 11.741], [7.448, 3.324, 8.917], [9.664, 0.451, 14.85], [1.737, 1.59, 7.988], [1.653, 0.043, 10.196], [8.158, 5.497, 5.781], [0.932, 2.723, 5.668], [3.029, 6.828, 5.987], [9.189, 5.029, 9.786], [0.555, 7.693, 11.122], [9.995, 9.21, 8.671], [9.999, 8.502, 10.15], [8.893, 5.515, 11.304], [6.322, 9.556, 6.185], [4.019, 7.942, 6.603], [8.679, 4.283, 8.459], [5.141, 5.474, 9.954], [1.1, 8.574, 12.461], [1.177, 5.092, 6.468], [6.14, 9.698, 7.803], [0.122, 8.522, 5.623], [2.822, 2.006, 12.203], [4.744, 5.787, 8.465], [5.435, 4.437, 5.85], [9.903, 0.354, 8.721], [4.488, 6.238, 12.806], [5.652, 0.36, 5.525], [0.051, 3.935, 6.246], [4.909, 4.733, 12.32], [9.838, 3.474, 7.64], [5.23, 2.9, 10.231], [8.956, 8.503, 7.659], [0.801, 2.413, 10.318], [1.853, 3.052, 11.418], [6.21, 2.28, 9.073], [4.578, 7.365, 8.04], [5.369, 8.294, 5.771], [9.338, 4.465, 5.292], [6.629, 7.796, 11.515], [8.583, 6.984, 5.381], [2.973, 9.179, 6.512], [1.104, 3.908, 12.576], [1.333, 9.26, 6.47], [5.412, 1.902, 7.686], [6.074, 0.813, 17.449], [9.041, 8.372, 6.037], [4.257, 0.805, 15.156], [1.845, 1.586, 6.368], [7.027, 8.571, 12.932], [5.596, 4.886, 7.412], [3.322, 4.107, 16.584], [5.982, 9.905, 9.379], [3.397, 1.702, 5.958], [2.012, 7.603, 10.435], [3.217, 5.222, 8.152], [0.969, 8.95, 8.026], [6.674, 5.241, 5.151], [6.457, 7.779, 23.422], [5.61, 5.849, 16.692], [10.413, 6.04, 23.796], [0.65, 1.221, 18.758], [10.231, 7.699, 19.576], [8.771, 2.481, 20.279], [2.355, 9.537, 23.843], [5.16, 9.528, 23.792], [2.674, 4.281, 22.019], [10.454, 4.292, 21.832], [3.624, 9.634, 20.207], [2.917, 2.577, 20.117], [2.356, 6.031, 23.837], [7.93, 0.782, 22.032], [6.456, 0.78, 23.419], [7.602, 9.533, 23.849], [2.219, 4.39, 19.464], [10.46, 0.783, 21.836], [8.282, 10.409, 15.643], [10.406, 2.544, 23.786], [2.68, 0.782, 22.028], [0.422, 6.726, 14.64], [5.21, 7.773, 21.834], [7.932, 7.786, 22.038], [2.98, 9.332, 10.92], [8.092, 7.512, 15.365], [4.799, 3.176, 16.64], [5.203, 4.278, 21.826], [2.35, 2.536, 23.838], [2.594, 8.411, 15.109], [0.168, 2.908, 17.097], [1.282, 9.04, 19.27], [9.378, 5.95, 15.849], [10.462, 7.798, 21.843], [8.725, 4.737, 17.353], [7.926, 4.288, 22.026], [3.794, 6.03, 22.309], [7.597, 2.533, 23.838], [9.044, 6.036, 22.322], [1.206, 4.285, 23.416], [4.02, 7.352, 16.009], [5.209, 0.775, 21.831], [3.829, 6.049, 20.199], [5.159, 6.024, 23.788], [7.678, 8.496, 17.278], [0.219, 4.014, 18.916], [2.862, 7.862, 19.674], [6.797, 4.226, 16.649], [5.155, 2.531, 23.785], [9.424, 7.448, 17.584], [2.112, 3.335, 17.449], [1.212, 7.786, 23.426], [1.206, 0.785, 23.42], [3.393, 0.787, 17.848], [3.795, 9.532, 22.314], [7.602, 6.029, 23.847], [9.04, 2.537, 22.312], [1.356, 6.408, 19.55], [10.412, 9.544, 23.807], [3.79, 2.532, 22.308], [8.232, 10.248, 18.113], [9.042, 6.107, 20.168], [9.246, 9.378, 20.213], [9.408, 0.757, 19.505], [10.446, 9.566, 14.608], [6.452, 4.28, 23.414], [2.467, 0.694, 19.539], [9.048, 9.536, 22.326], [2.68, 7.784, 22.031], [5.353, 6.031, 18.762], [6.14, 2.186, 13.089], [5.283, 6.708, 14.209], [2.909, 3.523, 15.019], [5.863, 8.597, 15.893], [7.707, 1.09, 16.867], [4.58, 1.36, 16.74], [1.715, 4.872, 14.184], [8.798, 2.135, 17.847], [7.842, 2.959, 13.633], [6.675, 7.541, 18.595], [4.332, 1.262, 13.24], [9.115, 1.406, 13.654], [10.224, 6.412, 11.692], [0.186, 4.358, 15.622], [3.923, 7.611, 17.978], [6.632, 7.897, 14.47], [3.728, 4.796, 18.149], [1.094, 8.325, 14.214], [6.672, 4.468, 18.75], [2.938, 5.671, 15.995], [2.944, 6.239, 13.2], [0.031, 1.391, 15.837], [8.727, 4.308, 19.432], [2.921, 4.064, 10.675], [7.333, 2.466, 15.707], [7.852, 4.857, 14.962]]}, "structure_after_r2SCAN": {"cell_angstrom": [10.5, 10.5, 29.0], "elements": "O Si O O O O O O Si Si O O O Si O O O Si O O Si O O O Si Si O Si Si Si Si O O O O O O Si Si O Si O Si O O O O O Si Si O O O Si O O O Si O O Si O Si O O Si Si O O O O O Hf O O O Hf O O O O O O O O O Hf O Hf O O O O O O O Hf O O O O O Hf O Hf O O O Hf O Hf Hf Hf O O O Hf O Hf Hf O O O Hf Hf O Hf O Hf O O Hf O O O Hf O Hf Hf Hf O Hf O O O O Ge Ge Zr O Zr O Zr O O O O Ge O Ge O O O O Zr O O O", "tags": "110000110001111101010001101100011000100010010101110001001001010101101000212111222211222212122122111221111212222212121111211221222122111112122111111111111111111111111111", "positions_angstrom": [[8.419, 4.34, 12.258], [0.832, 1.121, 9.273], [7.84, 9.416, 5.619], [8.157, 5.403, 7.408], [1.144, 0.239, 5.866], [3.814, 4.537, 5.606], [6.666, 8.797, 10.25], [6.603, 0.865, 9.726], [5.002, 1.686, 6.141], [2.759, 5.348, 6.569], [5.724, 2.92, 5.395], [3.881, 9.948, 12.471], [4.348, 9.826, 9.653], [4.448, 4.226, 10.784], [7.47, 6.555, 11.312], [4.869, 7.367, 11.669], [7.448, 3.324, 8.917], [9.367, 0.547, 14.795], [1.737, 1.59, 7.988], [1.622, 0.042, 10.184], [8.158, 5.497, 5.781], [0.932, 2.723, 5.668], [3.029, 6.828, 5.987], [9.151, 5.056, 9.785], [0.46, 7.702, 11.127], [9.995, 9.21, 8.671], [9.933, 8.504, 10.132], [8.781, 5.563, 11.282], [6.322, 9.556, 6.185], [4.019, 7.942, 6.603], [8.679, 4.283, 8.459], [5.119, 5.467, 9.954], [0.947, 8.62, 12.434], [1.177, 5.092, 6.468], [6.14, 9.698, 7.803], [0.122, 8.522, 5.623], [2.686, 2.023, 12.153], [4.744, 5.787, 8.465], [5.435, 4.437, 5.85], [9.903, 0.354, 8.721], [4.275, 6.261, 12.748], [5.652, 0.36, 5.525], [0.051, 3.935, 6.246], [4.781, 4.762, 12.311], [9.838, 3.474, 7.64], [5.179, 2.92, 10.195], [8.956, 8.503, 7.659], [0.726, 2.425, 10.266], [1.752, 3.089, 11.366], [6.193, 2.294, 9.073], [4.578, 7.365, 8.04], [5.369, 8.294, 5.771], [9.338, 4.465, 5.292], [6.472, 7.8, 11.476], [8.583, 6.984, 5.381], [2.973, 9.179, 6.512], [0.952, 3.948, 12.474], [1.333, 9.26, 6.47], [5.412, 1.902, 7.686], [5.716, 0.934, 17.355], [9.041, 8.372, 6.037], [3.96, 0.898, 15.068], [1.845, 1.586, 6.368], [6.82, 8.589, 12.886], [5.596, 4.886, 7.412], [2.971, 4.214, 16.523], [5.918, 9.933, 9.362], [3.397, 1.702, 5.958], [1.916, 7.567, 10.446], [3.217, 5.222, 8.152], [0.969, 8.95, 8.026], [6.674, 5.241, 5.151], [5.953, 7.903, 23.326], [5.272, 5.959, 16.645], [9.91, 6.165, 23.699], [0.251, 1.35, 18.698], [9.816, 7.825, 19.523], [8.338, 2.592, 20.182], [1.852, 9.661, 23.746], [4.656, 9.652, 23.695], [2.17, 4.405, 21.922], [9.951, 4.416, 21.736], [3.176, 9.754, 20.109], [2.519, 2.704, 20.032], [1.852, 6.155, 23.74], [7.426, 0.906, 21.935], [5.952, 0.904, 23.322], [7.098, 9.657, 23.752], [1.837, 4.524, 19.38], [9.957, 0.908, 21.739], [7.95, 10.532, 15.526], [9.902, 2.668, 23.69], [2.176, 0.906, 21.931], [0.126, 6.834, 14.609], [4.707, 7.898, 21.737], [7.429, 7.91, 21.941], [2.928, 9.287, 10.862], [7.765, 7.598, 15.341], [4.449, 3.294, 16.55], [4.699, 4.402, 21.73], [1.846, 2.66, 23.741], [2.299, 8.508, 15.064], [-0.182, 2.997, 17.037], [0.861, 9.148, 19.151], [9.057, 6.049, 15.807], [9.959, 7.922, 21.746], [8.371, 4.88, 17.297], [7.423, 4.412, 21.929], [3.29, 6.155, 22.213], [7.093, 2.657, 23.741], [8.541, 6.16, 22.225], [0.702, 4.409, 23.319], [3.722, 7.443, 15.955], [4.705, 0.899, 21.734], [3.382, 6.158, 20.105], [4.655, 6.148, 23.691], [7.308, 8.597, 17.233], [-0.158, 4.115, 18.852], [2.441, 7.98, 19.568], [6.46, 4.343, 16.585], [4.651, 2.656, 23.688], [9.055, 7.574, 17.532], [1.744, 3.477, 17.396], [0.708, 7.91, 23.329], [0.703, 0.909, 23.324], [3.006, 0.949, 17.74], [3.292, 9.656, 22.218], [7.098, 6.154, 23.75], [8.536, 2.661, 22.216], [0.934, 6.521, 19.482], [9.908, 9.668, 23.71], [3.286, 2.656, 22.211], [7.863, 10.367, 18.004], [8.591, 6.243, 20.082], [8.794, 9.497, 20.116], [8.998, 0.876, 19.43], [10.144, 9.674, 14.488], [5.948, 4.405, 23.318], [2.074, 0.832, 19.433], [8.545, 9.661, 22.23], [2.177, 7.908, 21.934], [4.982, 6.12, 18.73], [5.944, 2.215, 12.969], [5.018, 6.772, 14.153], [2.52, 3.598, 14.982], [5.538, 8.709, 15.808], [7.351, 1.197, 16.761], [4.227, 1.485, 16.653], [1.4, 4.958, 14.112], [8.418, 2.267, 17.747], [7.588, 3.065, 13.589], [6.289, 7.642, 18.529], [4.183, 1.245, 13.154], [8.88, 1.55, 13.613], [10.102, 6.445, 11.714], [-0.171, 4.434, 15.532], [3.553, 7.703, 17.903], [6.337, 7.973, 14.42], [3.39, 4.898, 18.077], [0.804, 8.425, 14.179], [6.311, 4.578, 18.674], [2.629, 5.766, 15.9], [2.726, 6.245, 13.099], [-0.281, 1.445, 15.829], [8.361, 4.427, 19.368], [2.855, 4.069, 10.632], [6.973, 2.576, 15.612], [7.528, 4.964, 14.896]]}, "run_times": ["melt and quench of 2 cells with the learned potential PET-MAD, 64 runs (168 atoms): 2,109 to 6,136 s each on 4 vCPUs (AMD EPYC, Intel Xeon).", "r²SCAN relaxation, 128 runs (168 atoms): 109 to 1,569 s each on 16 vCPUs (AMD EPYC, Intel Xeon).", "HSE06 single point, 4 runs (168 atoms): 424 to 1,477 s each on 16 vCPUs (AMD EPYC, Intel Xeon)."]}